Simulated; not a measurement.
{"formula": "Co2ZrSn", "space_group": "Fm-3m", "property": "magnetic ground state among collinear orders", "method": {"name": "r²SCAN", "program": "dft", "known_error": "On metals of V to Ni other than oxides and halides in our tests, it told rightly whether a magnet has a net moment or is an antiferromagnet in 82 of 96, made strong magnets' net moments 14% too large on average, and gave moments to 13 of 22 that have no magnetic order."}, "notes": ["The moments are spins alone, and a site's is that within a sphere whose radius is about 0.4 of its atom's shortest bond.", "The values with spin–orbit coupling rest on a further run, with no atom moved and the spins started along c. All the others leave it out.", "The polarisation is averaged over about 0.1 eV.", "r²SCAN can give a metal moments that are too large, or that the real one lacks, and can choose the wrong order."], "caution": "Some of these results are doubtful; see the notes after them.", "structure": {"cell": {"a": 6.261}, "sites": [["Co", "8c", 0.25, 0.25, 0.25], ["Zr", "4a", 0, 0, 0], ["Sn", "4b", 0.5, 0.5, 0.5]], "relaxed_in": "r²SCAN", "starting_structure": "a measured one from the Crystallography Open Database"}, "values": {"magnetic_order": "ferromagnetic", "kind_of_order_is_decided_in_this_method": true, "net_moment_μB_per_formula_unit": 2.0, "magnetisation_T": 0.38, "site_moments_μB": {"Co": 1.25, "Zr": -0.18}, "spin_polarisation_at_fermi_level_percent": 100, "whole_band_gap_of_the_insulating_spin_eV": 1.52, "with_spin_orbit": {"sizes_of_spin_moments_μB": {"Co": 1.25, "Zr": 0.18}, "net_spin_moment_μB_per_formula_unit": 2.0}, "without_it_on_the_same_k_points": {"sizes_of_spin_moments_μB": {"Co": 1.25, "Zr": 0.18}, "net_spin_moment_μB_per_formula_unit": 2.0}, "list_of_orders": [{"order": "parallel spins", "energy_meV_per_magnetic_atom": 0}, {"order": "spins opposed in 1/6 of the Co–Co pairs at 3.13 Å", "energy_meV_per_magnetic_atom": 55}, {"order": "spins opposed in 1/3 of the Co–Co pairs at 3.13 Å", "energy_meV_per_magnetic_atom": 123}, {"order": "spins opposed in half of the Co–Co pairs at 3.13 Å", "energy_meV_per_magnetic_atom": 140}, {"order": "spins opposed in all of the Co–Co pairs at 3.13 Å", "energy_meV_per_magnetic_atom": 373}]}, "measured": ["The measured magnetic order is ferromagnetic, at 2 K, by SQUID magnetometry, on a polycrystal (Difalco et al., Journal of Alloys and Compounds, 2022).", "A real order can be non-collinear, or repeat over a longer distance than any of the few arrangements that are calculated.", "Measured: saturation moment per atom 0.378 μB (L2_1).", "Measured: saturation moment per atom 0.45 μB (polycrystal, SQUID magnetometry).", "Measured: saturation moment per atom 0.453 μB (Heusler).", "Measured: saturation moment per atom 0.378 μB (at 4.2 or 5 K).", "Measured: saturation moment per atom 0.4525 μB."], "ground_state": {"method": "r²SCAN", "program": "dft", "energy_above_hull_meV_per_atom": 0}, "notes_on_the_results": {"notes": ["By their coarse meshes of k-points, the list's energies can be several meV off.", "This is the lowest state found from eight collinear starts. The list's distances and energies, per Co, are from rougher runs with fewer k-points, on the structure relaxed from parallel spins. With the two compared states relaxed and with the full k-points, the best other state of short period lies 119 meV per Co higher. An order that turns over less often, as with two layers up and two down, lies closer to parallel spins, at +51 meV per Co with the full k-points, but isn't counted as the best other state. The list leaves out further states, from +187 up.", "It is a half-metal, with its gap in the minority spin."]}}